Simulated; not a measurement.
{"formula": "LiCuAl2S4", "space_group": "I-4", "property": "effective masses", "method": {"name": "r²SCAN without spin–orbit coupling or phonons, as the bare bands' conductivity masses, averaged over each edge's carriers at 300 K", "program": "The DFT code and BoltzTraP2 26.3.1", "known_error": "We have no test on bands as narrow as its holes', whose masses depend strongly on the functional, and whose real carriers often hop as small polarons, while in our tests the electrons' masses of 12 semiconductors were 8% off HSE06's."}, "notes": ["A carrier's mass is the harmonic mean over directions.", "The distance to the next band is the least at one k-point, among the states within 0.1 eV of the edge.", "Coordinates of k are in the reciprocal axes of the conventional cell.", "The remaining notes are on the crystal's structure and ground state.", "r²SCAN puts Cu's and Ag's filled d levels too high, so such a compound's gap is typically 0.6 to 1.1 eV too narrow, and can close."], "caution": "Some of these results are doubtful; see the notes after them.", "structure": {"cell": {"a": 5.396, "c": 10.408}, "sites": [["Li", "2a", 0, 0, 0], ["Cu", "2c", 0, 0.5, 0.25], ["Al", "2b", 0, 0, 0.5], ["Al", "2d", 0, 0.5, 0.75], ["S", "8g", 0.2346, 0.2444, 0.6276]], "relaxed_in": "r²SCAN", "starting_structure": "a calculated one, made by putting other elements into a structure from the Materials Project or the Crystallography Open Database and relaxing it with the learned potential PET-OMat"}, "values": {"electron_mass_mₑ": 0.43, "electron_masses_by_direction_mₑ": {"in the ab plane": 0.37, "along c": 0.68}, "electron_density_of_states_mass_mₑ": 0.44, "effective_density_of_conduction_states_at_300_K_per_cm3": 7.4e+18, "conduction_bottom_at": "Γ", "distance_to_the_next_conduction_band_eV": 0.32, "hole_mass_mₑ": 5.9, "hole_masses_by_direction_mₑ": {"in the ab plane": 5.0, "along c": 8.9}, "hole_density_of_states_mass_mₑ": 15, "effective_density_of_valence_states_at_300_K_per_cm3": 1.5e+21, "valence_top_at": "Γ", "distance_to_the_next_valence_band_eV": 0.0}, "ground_state": {"method": "r²SCAN", "program": "dft", "energy_above_hull_meV_per_atom": 6, "magnetic_order": "none"}, "notes_on_the_results": {"notes": ["With spin–orbit coupling the valence top is at a point near k = (0.34, 0.06, 0.97), so the holes' masses may differ from these."]}, "run_times": {"this_property": ["r²SCAN single point with band energies, 2 runs (8 atoms, 75 k-points): 9 s (bands at 24 k-points) and 16 s (bands at 67 k-points) on 4 vCPUs (Intel Xeon).", "r²SCAN single point with band energies, 4 runs (8 atoms, 75 k-points): from 8 s (bands at 290 k-points) to 18 s (bands at 320 k-points) on 16 vCPUs (Intel Xeon), summing to 49 s.", "BoltzTraP2, band interpolation and Boltzmann transport (8 atoms, 5 bands, 611 irreducible k-points): 29 s on 4 vCPUs (AMD EPYC).", "Together these used 17 vCPU-minutes."]}}